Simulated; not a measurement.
{"formula": "NaAg4F5", "space_group": "I4/m", "property": "band gap", "method": {"name": "HSE06, without phonons or spin–orbit coupling, but for the values that name the coupling", "program": "dft", "known_error": "In our tests on 80 compounds of Cu or Ag, HSE06 missed the measured gap by 0.35 eV on average, and was usually too narrow."}, "notes": ["HSE06's band edges were sought on its k-mesh, at points where the ground state's bands lie at or near their edges, and where its own levels pointed to a narrower gap. So a place that symmetry doesn't fix is usually taken from those bands, and is only rough.", "Coordinates of k are in the reciprocal axes of the conventional cell."], "structure": {"cell": {"a": 7.597, "c": 4.75}, "sites": [["Na", "2a", 0, 0, 0], ["Ag", "8h", 0.1784, 0.4427, 0], ["F", "2b", 0, 0, 0.5], ["F", "8h", 0.1434, 0.7448, 0]], "relaxed_in": "r²SCAN", "starting_structure": "a calculated one from the Alexandria database"}, "values": {"band_gap_eV": 1.8, "gap_type": "indirect", "valence_top_at": "near k = (0.08, 0.08, 0.25)", "conduction_bottom_at": "Γ", "least_direct_gap_eV": 1.89, "least_direct_gap_at": "Γ", "band_gap_with_spin_orbit_eV": 1.75}, "ground_state": {"method": "r²SCAN", "program": "dft", "energy_above_hull_meV_per_atom": 7, "band_gap_eV": 0.69, "magnetic_order": "none"}, "notes_on_the_results": {"notes": ["The gap with spin–orbit coupling is HSE06's, less the 0.05 eV that the coupling takes from the gap in r²SCAN on this structure."]}, "run_times": {"this_property": ["HSE06 single point with band energies (10 atoms, 6×6×6 k-mesh, bands at 3 k-points): 30 s on 16 vCPUs (Intel Xeon).", "r²SCAN+SOC single point with band energies (10 atoms, 108 k-points, with a search for the band edges over many further k-points): 10 s on 16 vCPUs (Intel Xeon).", "Together these used 11 vCPU-minutes.", "Of these, the runs added for a study of the band edges with spin–orbit coupling (methods run: r²SCAN+SOC) used 2.7 vCPU-minutes.", "A calculation may also rest on runs that weren't added for it."]}}